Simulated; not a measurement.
{"property": "XPS core-level shifts at a defect", "host": "monoclinic HfO₂", "formula": "HfO2", "space_group": "P2_1/c", "defect": "In on a site of Hf next to In on a site of Hf", "symbol": "In_Hf–In_Hf(0)", "charge": 0, "series": ["Core-level shifts of In in monoclinic HfO₂", "Core-level shifts of the host's atoms around a guest on a site of Hf next to In on a site of Hf in monoclinic HfO₂"], "method": "Every value is calculated by DFT, and not measured, in the plane-wave PAW program VASP 6.6.1. The cell has 144 sites, on a lattice from r²SCAN in our DFT code, with one mean-value k-point, a cutoff of 410 eV and the PAW files Hf_sv_GW, In_d and O. The start is the lowest state of this charge in an earlier search of many sites, shapes and spins, in r²SCAN and HSE06. Its relaxation is in the meta-GGA r²SCAN, as a closed shell. That state's bonds, charges and core levels are used to choose at most three atoms, within 5.5 Å of the defect. On that structure, r²SCAN, the screened hybrid HSE06 and the GGA PBEsol give each one's binding energy as the difference of two total energies (ΔSCF), without and with a whole core hole. Its electron leaves the cell, the valence electrons relax, and the atoms and the other core electrons are held. The hole has no spin, and there is no spin–orbit coupling. Such an energy holds a constant of the PAW file, so only its shift is given, from a reference in the same supercell. Our own code aligns each cell with the perfect one by its far atoms' core levels, and takes out the potential of a charged defect's images, as Kumagai and Oba's point charges (Phys. Rev. B 89, 195205) in the crystal's calculated static permittivity. Bader charges are from critic2, with the smooth valence density summed in the whole density's basins, so they can differ from all-electron ones. The warm-ups start from neutral atoms' density, which in a charged cell draws a harmless warning from VASP's mixer (BRMIX).", "definitions": "A positive shift is to a higher binding energy. It's that between two peaks of one sample, with one Fermi level, in the limit of few defects. A defect that moves the Fermi level also moves all the peaks together, which isn't counted. A charged defect's own potential is counted, with no screening by free carriers or by a nearby defect of the other sign. The initial-state part is from the Kohn–Sham core level in the ground state, and the screening part is the rest, which is negative where the electrons screen the hole better than at the reference. The final state is the one that an SCF with a closed shell reached, and there are no satellites, widths or intensities. Few atoms lie beside a dilute defect, so a shift doesn't show that its peak could be seen. A small v is a vacancy.", "lab_check": "This method missed its lab check, whose mark was a mean miss of 25%. On 36 shifts of a host's atom with one or two known bonds changed, r²SCAN's mean miss was 0.63 eV, or 56% of the measured shifts' mean size (59% in HSE06 and 52% in PBEsol). Of the 34 that were measured at 0.3 eV or more, it gave 33 the right sign and 1 almost no shift, but it gave the smaller shift of Si–H in silicon the wrong sign. All are lines of O, C, Si, Ge or As, so no metal's line was checked, and none was measured at a lone defect in a bulk crystal. They are of the same bond at a surface, at an interface or in a film, where its strain, screening and charge differ. Our shift was too large in 13 of the 14 where our defect was charged (mostly O–H), and too small in 15 of the 22 where it was neutral. On 6 shifts between two forms of a guest, mostly in heavily doped or implanted samples, r²SCAN's mean miss was 2.55 eV (89%), with every sign right. Most of that miss is from two shifts in SiO₂ between forms of opposite charge, which it made about 2.5 times too large.", "known_error": "In our tests in r²SCAN, a cell about twice as large moved 35 shifts at 16 charged defects by a mean 0.02 eV (1.5% of their mean size) and at most 0.08, and 12 shifts at 6 neutral ones by a mean 0.04 eV (6%) and at most 0.15, at a deep defect in silicon. A cutoff of 600 eV with harder PAW files for the light elements moved 20 shifts by a mean 0.01 eV (0.7%). Like atoms' core levels in the perfect cells differ by up to 0.04 eV, and mostly by under 0.01, so a shift of under 0.1 eV means little. Searching 61 defects again, with three times the random moves, found a lower state at 7 of their 183 stable charges (4%).", "lines": [{"line": "In 3d", "atom": "In1", "which": "the defect's own In", "neighbours_in_r²SCAN": "7 O at 2.09 to 2.42 Å", "Bader_charge_in_r²SCAN_e": 2.0, "against": "the line of In_Hf(-1) in the same crystal", "shift_eV": {"r²SCAN": 0.58, "HSE06": 0.62, "PBEsol": 0.54}, "agreement_between_methods": "The three methods agree on the sign. They span 0.08 eV, or 14% of their mean size.", "parts_in_r²SCAN_eV": {"initial_state": 0.58, "screening": 0.0}, "alignment_and_images_included_in_r²SCAN_eV": 0.2, "reference_sites_in_r²SCAN": [{"neighbours": "7 O at 2.10 to 2.39 Å", "Bader_charge_e": 2.01}]}, {"line": "In 3d", "atom": "In2", "which": "the defect's own In", "neighbours_in_r²SCAN": "6 O at 2.08 to 2.31 Å", "Bader_charge_in_r²SCAN_e": 1.97, "against": "the line of In_Hf(-1) in the same crystal", "shift_eV": {"r²SCAN": 0.47, "HSE06": 0.49, "PBEsol": 0.46}, "agreement_between_methods": "The three methods agree on the sign. They span 0.03 eV, or 6% of their mean size.", "parts_in_r²SCAN_eV": {"initial_state": 0.5, "screening": -0.03}, "alignment_and_images_included_in_r²SCAN_eV": 0.2, "reference_sites_in_r²SCAN": [{"neighbours": "7 O at 2.10 to 2.39 Å", "Bader_charge_e": 2.01}]}, {"line": "O 1s", "atom": "O8", "which": "the O whose bonds the defect changes most, or one of several such, which is on or near a site of its own, 2.2 Å from the nearest part of the defect", "neighbours_in_r²SCAN": "1 O at 1.50 Å, 1 In at 2.16 Å and 1 Hf at 2.22 Å", "Bader_charge_in_r²SCAN_e": -0.71, "against": "the line of O on the same kind of site in the perfect crystal", "note": "With the hole the lowest empty level lies only 0.16 eV in PBEsol above the highest filled one, at this k-point, and the far atoms feel only part of the charge that they do of a hole in the perfect crystal (73% in PBEsol). So some charge may have fallen towards that hole, or another final state may lie close by, and this shift is less sure.", "shift_eV": {"r²SCAN": 2.35, "HSE06": 2.53, "PBEsol": 2.16}, "shift_from_the_mean_line_of_all_its_sites_eV": {"r²SCAN": 2.1, "HSE06": 2.27, "PBEsol": 1.92}, "agreement_between_methods": "The three methods agree on the sign. They span 0.37 eV, or 16% of their mean size.", "parts_in_r²SCAN_eV": {"initial_state": 2.42, "screening": -0.07}, "alignment_and_images_included_in_r²SCAN_eV": 0.03, "reference_sites_in_r²SCAN": [{"share": 0.5, "neighbours": "4 Hf at 2.14 to 2.25 Å", "Bader_charge_e": -1.35, "shift_from_the_mean_eV": 0.24}, {"is_this_atom's": true, "share": 0.5, "neighbours": "3 Hf at 2.04 to 2.14 Å", "Bader_charge_e": -1.29, "shift_from_the_mean_eV": -0.24}]}], "structure_in_r²SCAN": {"shape": "One In lies on a 7-fold site of Hf, with 7 O at 2.09 to 2.42 Å. One In lies on a 7-fold site of Hf, with 6 O at 2.08 to 2.31 Å. Those two atoms are 3.59 Å apart. Of the host's other atoms, these have drawn together: O–O from 2.79 to 1.50 Å.", "largest_force_eV_per_Å": 0.03, "triplet_above_the_closed_shell_at_this_structure_and_k_point_eV": 3.15, "nearest_and_most_shifted_atoms": {"columns": "atom, x, y and z (Å from the defect's middle), Bader charge (e), and initial-state shift (eV; Hf 4f, In 3d and O 1s) from its own site in the perfect crystal, or for one of the defect's own atoms from its reference", "rows": ["In1 -0.242 -1.202 1.313 +2.00 +0.58", "In2 0.242 1.202 -1.313 +1.97 +0.50", "O3 2.022 2.149 -0.782 -1.28 +0.20", "O4 -0.875 -2.600 -0.106 -1.33 +0.01", "O5 1.424 -0.440 -1.890 -1.29 -0.11", "O6 1.616 -2.114 1.697 -1.28 +0.07", "O7 -0.430 2.649 -2.698 -1.33 -0.01", "O8 0.955 0.559 1.662 -0.71 +2.42", "O9 -1.234 0.022 -0.242 -1.33 -0.02", "O10 -1.284 -2.629 2.609 -1.34 +0.04", "O11 -1.703 0.091 2.451 -1.35 -0.10", "O12 -0.824 2.729 -0.003 -1.33 -0.10", "O13 -0.919 0.045 -2.940 -1.34 -0.29", "O14 0.910 0.010 3.058 -0.74 +2.56", "Hf15 -2.415 -3.645 0.946 +2.65 -0.03", "Hf16 -1.959 3.726 -1.656 +2.65 -0.03", "Hf17 2.820 1.605 1.055 +2.64 +0.19", "Hf18 -0.646 1.200 4.000 +2.65 +0.20", "O19 3.918 -2.580 2.594 -1.34 +0.17", "O20 0.230 0.337 5.723 -1.30 +0.20"]}, "references": {"In_Hf(-1)": "One In lies on a 7-fold site of Hf, with 7 O at 2.10 to 2.39 Å."}, "primitive_cell_Å": ["5.1136 0.0000 -0.0068", "0.0000 5.1816 0.0000", "-0.8647 0.0000 5.2237"], "supercell_matrix": [[-1, 2, -1], [1, 2, 1], [2, -1, -1]], "nearest_image_Å": 12.4}, "run_times": ["r²SCAN relaxation in VASP, with core levels and a triplet's single point, 2 runs (144 atoms): 991 to 1,179 s each on 16 vCPUs (AMD EPYC, Intel Xeon).", "r²SCAN relaxation of the perfect cell in VASP, with core levels and Bader charges (144 atoms): 341 s on 16 vCPUs (AMD EPYC).", "r²SCAN single point in VASP, and its Bader charges in critic2, 3 runs (144 atoms): 215 to 371 s each on 16 vCPUs (AMD EPYC).", "r²SCAN single points without a core hole and with each, in VASP, from a semilocal warm-up, 3 runs (144 atoms): 608 to 1,479 s each on 16 vCPUs (AMD EPYC, Intel Xeon).", "HSE06 single point without a core hole, in VASP, from a semilocal warm-up, 3 runs (144 atoms): 1,096 to 2,264 s each on 16 vCPUs (AMD EPYC, Intel Xeon).", "HSE06 single point with a core hole, in VASP, from a semilocal warm-up, 6 runs (144 atoms): 1,254 to 2,107 s each on 16 vCPUs (AMD EPYC, Intel Xeon).", "PBEsol single points without a core hole and with each, in VASP, from a semilocal warm-up, 3 runs (144 atoms): 286 to 882 s each on 16 vCPUs (AMD EPYC).", "PBEsol single point without a core hole, in VASP, from a semilocal warm-up (144 atoms): 222 s on 16 vCPUs (AMD EPYC)."]}